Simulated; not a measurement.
{"formula": "MgMn6P4", "space_group": "P-6m2", "property": "Bader charges", "method": {"name": "r²SCAN, with Bader's analysis of the density", "program": "our DFT code", "known_error": "In our tests on over 100 crystals, our DFT code's and VASP's mean charges of an element differed by 0.01 e in the median, and by about 0.3 e at most, in perchlorates, where our DFT code's match a calculation with all the electrons."}, "notes": ["Sites are numbered by element in the order of the structure's list, and are given only where an element's atoms differ by 0.05 e or more.", "A range is over the atoms of one site, which the magnetic order or its distortion makes unlike.", "A Bader charge is not an oxidation state: in a salt it's usually smaller, and in an alloy it also counts how the atoms share the space.", "Our own script averages the atoms' charges, and gives any maximum of the density on a bond between two like atoms of a non-metal or metalloid to those atoms.", "Electrons between the atoms, as in an electride, count as an atom's unless the density has a maximum there.", "The remaining notes are on the crystal's structure and ground state.", "A non-collinear magnetic order, of which none was calculated, may be lower.", "r²SCAN can give a metal moments that are too large, or that the real one lacks, and can choose the wrong order."], "caution": "The crystal's structure or ground state is in some doubt; see the notes after the results.", "values": {"mean_charges_e": {"Mg": 1.66, "Mn": 0.58, "P": -1.28}, "charges_of_unlike_sites_e": {"Mn1": 0.69, "Mn2": 0.46, "P1": -1.28, "P2": {"from": -1.31, "to": -1.22}}, "mean_basin_volumes_Å3": {"Mg": 5.5, "Mn": 10.8, "P": 17.8}}, "structure": {"cell": {"a": 6.961, "c": 3.364}, "sites": [["Mg", "1a", 0, 0, 0], ["Mn", "3j", 0.5335, 0.4665, 0], ["Mn", "3k", 0.2015, 0.7985, 0.5], ["P", "1c", "1/3", "2/3", 0], ["P", "3k", 0.8206, 0.1794, 0.5]], "relaxed_in": "r²SCAN", "starting_structure": "a calculated one, made by putting other elements into a structure from the Materials Project or the Crystallography Open Database and relaxing it with the learned potential PET-OMat"}, "ground_state": {"method": "r²SCAN", "program": "our DFT code", "energy_above_hull_meV_per_atom": 25, "magnetic_order": "antiferromagnetic"}, "notes_on_the_results": {"notes": ["The remaining notes are on the crystal's structure and ground state.", "In its magnetic order, a distortion shifts atoms by up to 0.03 Å, which is averaged out in the structure that is given."]}, "run_times": {"this_property": ["Our DFT code, r²SCAN single point with Bader charges (22 atoms, 360 k-points, spin-polarised): 95 s on 16 vCPUs (AMD EPYC)."]}}